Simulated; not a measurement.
{"subject": "A step of wet etching: the Ti–N bond of Ti(OH)₃–NHTi(OH)₃, attacked in water by HO₂⁻, keeping its O–O bond, with 3 further water molecules", "context": "The cluster is a free molecule that stands for one site of the oxidised surface of a nitride of Ti, with no lattice to hold it. A metal starts with at most four neighbours here, fewer than it has in many solids, and so may react far more easily than its film. Its levels include its uptake of water, which is taken to be fast, so they aren't like for like with a nonmetal's. It can take up only the case's own few waters, which it shares with any second metal, so it may still have too few. The etchant is met in the SC-1 clean. Clusters and etchants are crossed systematically, so this needn't be a workable etch, and one step's rate isn't a film's etch rate.", "cluster_smiles": "[OH][Ti]([OH])([OH])[NH:2][Ti:1]([OH])([OH])[OH]", "etchant_smiles": "[O-:3]O", "numbered_atoms": "1 is the centre, 2 leaves it, and 3 or an atom like it attacks. Protons on N, O, S and halogens are free to move, so the names are of the starting forms.", "total_charge": -1, "method": {"search": "A learned potential (OrbMol-v2), with a correction for the solvent that we fitted to DFT, searched at random for the complexes, intermediates and saddles, with protons passing directly or by way of the other molecules. It kept only paths on which the named etchant breaks the named bond, though a water may bind the centre too, and which leave the cluster's other bonds whole. So an attack by another of the molecules, on another bond or on a capping group may be faster. It also left out structures with a further bridge to a metal, which can be much lower. Most of that search ran on a quicker network that we taught to copy the potential, which then refined the lowest. A second search tried more of the waters on each metal, and other ways of sharing them and their protons, at the minima and saddles of the likelier paths, and a third did so again at those that then seemed to decide the barrier. DFT converged those that seemed clearly lower, and ωB97M-V chose among them. B3LYP-D4 binds each of a metal's ligands about 10 kJ/mol more weakly than ωB97M-V. That, and its liking for H₃O⁺, were then allowed for in choosing those forms, the paths and the side wells. All structures are closed shells, so no path by way of radicals, or of the solid's own electrons and holes, was searched.", "structures_and_vibrations": "B3LYP-D4 in PySCF, in a C-PCM continuum of water with SMD's radii (but at least 2 Å for metals), then converged the lowest candidates, followed each saddle downhill to both its ends by relaxations in short steps, and gave the vibrations, by differences of its forces. Its basis is def2-SVP on H to F, and def2-TZVP on heavier atoms without the main groups' f functions, with diffuse functions on N, chalcogens and halogens. Every structure, vibration and energy here is from DFT or beyond. ", "energies": "Final energies are single points by PySCF, in the def2-TZVPD basis with density fitting, in SMD's continuum of water at 25 °C, with SMD18's radii for Br and I and at least 2 Å for each metal. Elements past Kr have def2's scalar-relativistic core potentials, and there is no other relativity, no spin–orbit coupling and no counterpoise correction. The second continuum is C-PCM, with 1.2 times the van der Waals radii (1.32 Å for H, and at least 2.4 Å for metals) and no surface tensions. The values in a vacuum are on the same structures. There most ions with two or more negative charges don't bind their last electrons, which only the basis holds in. CCSD(T) is a composite estimate of its basis limit in a vacuum, with ωB97M-V's solvation energy added: Hartree–Fock in quadruple zeta, MP2's correlation extrapolated from triple and quadruple zeta (both by PySCF), and Psi4's DLPNO-CCSD(T) less its local MP2 in triple zeta, with its normal cut-offs, but for a tight one on pairs and looser ones on triples. The bases are jun-cc-pV(n+d)Z for H, B to F and Al to Cl, cc-pwCVnZ for the d block, and aug-cc-pwCVnZ less its highest diffuse shell for the heavier p block, with core potentials from Cu on. The d block's outer cores and the heavier p block's d shells are correlated, and other cores are frozen. On 14 small reactions of ours, the local approximation was 0.014 eV (0.6% of their mean size) from canonical CCSD(T) on average, and at most 0.04 eV (3%), and bound every complex a little too weakly.", "charges_and_bond_orders": "Charges, Wiberg's bond orders (both in intrinsic atomic orbitals) and frontier levels are ωB97M-V's in SMD. Atoms are numbered by their lines in that point's own structure, and angles are in degrees.", "free_energies": "A free energy adds to each method's energy the zero-point and thermal terms of a rigid rotor and harmonic oscillator, with Grimme's free-rotor entropy for soft modes, at 1 mol/L. Each state is the lowest arrangement that was found for it, with no symmetry number or entropy of conformers, so values are for one bond. Changes of conformer and of hydrogen bonds, the moves of protons away from an intermediate's centre or within the reactants' and products' complexes, and a metal's uptake of water are all taken to be fast.", "barriers_and_rates": "The barrier is the largest rise in free energy along the path, from the separate reactants, their complex, or any intermediate that is reached before that rise's top. B3LYP-D4, with estimated thermal terms, judges which minima off the path are so reached. But where such a minimum seemed deep enough to raise the barrier, and its way in lay within about 30 kJ/mol of that top, ωB97M-V at 25 °C settles it for all methods. Every method's barrier is along the path that is lowest by ωB97M-V, which needn't be its own lowest. Rates are Eyring's, with no tunnelling or recrossing. The continuum is that of pure water at 25 °C at every temperature, which is a rough stand-in for a hot or concentrated bath, and its own entropy is counted in the energy. Bringing molecules together costs a gas's entropy here, so a barrier from the separate reactants probably grows too fast with temperature, by roughly 15 kJ/mol in 100 K, and these rates give no reliable activation energy."}, "known_errors": "These calculations missed their check against measurements, in every method. On 31 measured rates of molecules in water, ωB97M-V's barriers are 13 kJ/mol (17%) off on average, which is over a hundredfold in rate. It orders 49 of 53 clearly different pairs of molecules' rates rightly, but its differences are about as far off as the measured ones are large. Against 19 etch rates of Si, Ge and their compounds, each taken as one site's barrier, it's 27 kJ/mol (30%) off, and orders only 16 of 21 clear pairs rightly, so it doesn't predict selectivities. Its 22 activation energies are 30 kJ/mol (51%) too low on average. No molecule tested an oxidation, fluoride's attack on Si, or any bond of Si or Ge but Si–O, and nothing tested HfO₂, ZrO₂, a low-k film or any III–V compound but AlN. For metals, ωB97M-V's barriers are 15 kJ/mol (29%) too low on average for eight exchanges on dissolved Al and Ga. Against nine etch rates of metals' oxides they are 44 (54%) too low, and order only 8 of 14 clear pairs rightly. In our own tests, three new searches in place of the one, with an earlier and less thorough way of following them up, moved 102 barriers by 4 kJ/mol (6%) on average, 13 of them by over 10, and by at most 26. Converging and vibrating the structures again in a triple-zeta basis on every atom moved 21 smaller cases' barriers by 1.2 kJ/mol (1.4%) on average, and by at most 4. The forces leave out the grid's response. Adding it, on a finer grid, moved 34 structures' free energies by 0.3 kJ/mol on average (0.4% of a typical barrier), and by at most 3.", "separate_reactants": {"about": "The zero of every level is the cluster alone at 1 mol/L, and the etchant together with its waters at 1 mol/L, each in the continuum. The cluster's form has NH₂(Ti)(Ti) and O(Ti) in place of the named form's NH(Ti)(Ti) and OH(Ti), since none was found that is clearly lower by ωB97M-V. Its metal has taken up no more water there, so the other levels include any that it then binds. The etchant's waters are arranged as in a further search, for forms with fewer hydrogen bonds, whose softer vibrations lower the free energy. ", "cluster": {"centre": "Ti6", "centre's_charge": 1.41, "centre's_neighbours": [{"atoms": "Ti6–N5", "group": "NH₂(Ti), which leaves", "length_ang": 2.113, "bond_order": 0.47, "charge": -0.95, "hydrogen_bonds_accepted": 0}, {"atoms": "Ti6–O7", "group": "OH", "length_ang": 1.856, "bond_order": 0.87, "charge": -0.85, "hydrogen_bonds_accepted": 0, "angle_from_the_leaving_atom": 108}, {"atoms": "Ti6–O8", "group": "O", "length_ang": 1.656, "bond_order": 1.83, "charge": -0.77, "hydrogen_bonds_accepted": 0, "angle_from_the_leaving_atom": 107}, {"atoms": "Ti6–O9", "group": "OH", "length_ang": 1.886, "bond_order": 0.77, "charge": -0.84, "hydrogen_bonds_accepted": 1, "angle_from_the_leaving_atom": 105}], "highest_filled_eV": -11.114, "lowest_empty_eV": 0.473}, "etchant_with_its_waters": {"molecules": "HO₂⁻ + 3 H₂O", "highest_filled_eV": -8.871, "imaginary_modes_counted_as_real_per_cm": ["54i"]}}, "mechanism": "binding first: the metal takes a new group, beside its waters or in place of one, and the bond breaks afterwards", "lowest_path_found": [{"point": "the reactants' complex", "molecules": "Ti₂H₁₀NO₈⁻ + H₂O₂ + H₂O", "free_energy_at_25_C_kJ_per_mol": {"ωB97M-V": -60.5, "PBE0-D3(BJ)": -52.7, "r²SCAN-D4": -60.7, "LC-ωPBE-D3(BJ)": -57.8, "ωB97M-V in C-PCM": -75.1}, "energy_without_thermal_terms_by_ωB97M-V_kJ_per_mol": -159.5, "centre": "Ti6", "centre's_charge": 1.4, "centre's_neighbours": [{"atoms": "Ti6–N5", "group": "NH₂(Ti), which leaves", "length_ang": 2.144, "bond_order": 0.46, "charge": -0.97, "hydrogen_bonds_accepted": 0}, {"atoms": "Ti6–O7", "group": "O", "length_ang": 1.661, "bond_order": 1.84, "charge": -0.76, "hydrogen_bonds_accepted": 0, "angle_from_the_leaving_atom": 111}, {"atoms": "Ti6–O8", "group": "OH₂", "length_ang": 2.176, "bond_order": 0.3, "charge": -0.73, "hydrogen_bonds_accepted": 0, "angle_from_the_leaving_atom": 77}, {"atoms": "Ti6–O9", "group": "OH", "length_ang": 1.946, "bond_order": 0.62, "charge": -0.86, "hydrogen_bonds_accepted": 1, "angle_from_the_leaving_atom": 82}, {"atoms": "Ti6–O13", "group": "OH", "length_ang": 1.924, "bond_order": 0.69, "charge": -0.84, "hydrogen_bonds_accepted": 1, "angle_from_the_leaving_atom": 138}]}, {"point": "saddle 1", "what": "Between the two ends of its descents, Ti6–O10 forms.", "unstable_mode_per_cm": "51i", "that_mode_mostly_changes": ["Ti6–O10"], "free_energy_at_25_C_kJ_per_mol": {"ωB97M-V": -46.5, "PBE0-D3(BJ)": -34.9, "r²SCAN-D4": -49.5, "LC-ωPBE-D3(BJ)": -35.5, "ωB97M-V in C-PCM": -67.8}, "energy_without_thermal_terms_by_ωB97M-V_kJ_per_mol": -136.4, "centre": "Ti6", "centre's_charge": 1.4, "centre's_neighbours": [{"atoms": "Ti6–N5", "group": "NH₂(Ti), which leaves", "length_ang": 2.032, "bond_order": 0.61, "charge": -0.95, "hydrogen_bonds_accepted": 0}, {"atoms": "Ti6–O7", "group": "O", "length_ang": 1.669, "bond_order": 1.76, "charge": -0.76, "hydrogen_bonds_accepted": 1, "angle_from_the_leaving_atom": 105}, {"atoms": "Ti6–O9", "group": "OH", "length_ang": 1.894, "bond_order": 0.74, "charge": -0.84, "hydrogen_bonds_accepted": 1, "angle_from_the_leaving_atom": 110}, {"atoms": "Ti6–O10", "group": "OH(O)", "length_ang": 3.188, "bond_order": 0.03, "charge": -0.47, "hydrogen_bonds_accepted": 0, "angle_from_the_leaving_atom": 72}, {"atoms": "Ti6–O12", "group": "OH", "length_ang": 1.881, "bond_order": 0.79, "charge": -0.83, "hydrogen_bonds_accepted": 1, "angle_from_the_leaving_atom": 108}]}, {"point": "intermediate 1", "what": "an intermediate with the bond whole, and a new group other than water on the metal", "molecules": "Ti₂H₁₀NO₉⁻ + 2 H₂O", "free_energy_at_25_C_kJ_per_mol": {"ωB97M-V": -48.3, "PBE0-D3(BJ)": -44.1, "r²SCAN-D4": -55.0, "LC-ωPBE-D3(BJ)": -45.4, "ωB97M-V in C-PCM": -66.1}, "energy_without_thermal_terms_by_ωB97M-V_kJ_per_mol": -149.1, "centre": "Ti6", "centre's_charge": 1.38, "centre's_neighbours": [{"atoms": "Ti6–N5", "group": "NH₂(Ti), which leaves", "length_ang": 2.118, "bond_order": 0.5, "charge": -0.97, "hydrogen_bonds_accepted": 0}, {"atoms": "Ti6–O7", "group": "OH", "length_ang": 1.951, "bond_order": 0.61, "charge": -0.84, "hydrogen_bonds_accepted": 2, "angle_from_the_leaving_atom": 132}, {"atoms": "Ti6–O8", "group": "O", "length_ang": 1.658, "bond_order": 1.85, "charge": -0.75, "hydrogen_bonds_accepted": 0, "angle_from_the_leaving_atom": 111}, {"atoms": "Ti6–O10", "group": "OH(O)", "length_ang": 2.255, "bond_order": 0.26, "charge": -0.41, "hydrogen_bonds_accepted": 0, "angle_from_the_leaving_atom": 74}, {"atoms": "Ti6–O12", "group": "OH", "length_ang": 1.911, "bond_order": 0.73, "charge": -0.84, "hydrogen_bonds_accepted": 1, "angle_from_the_leaving_atom": 89}]}, {"point": "saddle 2", "what": "Between the two ends of its descents, H15 moves from O10 to O1.", "unstable_mode_per_cm": "412i", "that_mode_mostly_changes": ["O1–H15", "O10–H15"], "free_energy_at_25_C_kJ_per_mol": {"ωB97M-V": -54.0, "PBE0-D3(BJ)": -43.4, "r²SCAN-D4": -64.5, "LC-ωPBE-D3(BJ)": -44.8, "ωB97M-V in C-PCM": -76.2}, "energy_without_thermal_terms_by_ωB97M-V_kJ_per_mol": -146.1, "note": "By ωB97M-V, with the thermal terms, it lies under a neighbouring minimum, and so is no barrier from that side.", "centre": "Ti6", "centre's_charge": 1.37, "centre's_neighbours": [{"atoms": "Ti6–N5", "group": "NH₂(Ti), which leaves", "length_ang": 2.116, "bond_order": 0.5, "charge": -0.96, "hydrogen_bonds_accepted": 0}, {"atoms": "Ti6–O7", "group": "O", "length_ang": 1.664, "bond_order": 1.83, "charge": -0.76, "hydrogen_bonds_accepted": 0, "angle_from_the_leaving_atom": 109}, {"atoms": "Ti6–O8", "group": "OH", "length_ang": 1.959, "bond_order": 0.6, "charge": -0.85, "hydrogen_bonds_accepted": 2, "angle_from_the_leaving_atom": 136}, {"atoms": "Ti6–O10", "group": "OH(O)", "length_ang": 2.175, "bond_order": 0.32, "charge": -0.45, "hydrogen_bonds_accepted": 0, "angle_from_the_leaving_atom": 75}, {"atoms": "Ti6–O12", "group": "OH", "length_ang": 1.922, "bond_order": 0.7, "charge": -0.86, "hydrogen_bonds_accepted": 1, "angle_from_the_leaving_atom": 89}], "other_changing_bonds": [{"atoms": "O1–H15", "length_ang": 1.256, "bond_order": 0.37}, {"atoms": "O10–H15", "length_ang": 1.158, "bond_order": 0.47}]}, {"point": "intermediate 2", "what": "an intermediate with the bond whole, and a new group other than water on the metal", "molecules": "Ti₂H₁₀NO₉⁻ + 2 H₂O", "free_energy_at_25_C_kJ_per_mol": {"ωB97M-V": -73.6, "PBE0-D3(BJ)": -66.6, "r²SCAN-D4": -87.0, "LC-ωPBE-D3(BJ)": -65.1, "ωB97M-V in C-PCM": -95.4}, "energy_without_thermal_terms_by_ωB97M-V_kJ_per_mol": -160.1, "centre": "Ti6", "centre's_charge": 1.46, "centre's_neighbours": [{"atoms": "Ti6–N5", "group": "NH₂(Ti), which leaves", "length_ang": 2.214, "bond_order": 0.4, "charge": -0.96, "hydrogen_bonds_accepted": 0}, {"atoms": "Ti6–O7", "group": "OH", "length_ang": 1.914, "bond_order": 0.72, "charge": -0.86, "hydrogen_bonds_accepted": 1, "angle_from_the_leaving_atom": 83}, {"atoms": "Ti6–O8", "group": "OH", "length_ang": 1.883, "bond_order": 0.86, "charge": -0.84, "hydrogen_bonds_accepted": 0, "angle_from_the_leaving_atom": 172}, {"atoms": "Ti6–O9", "group": "OH", "length_ang": 1.864, "bond_order": 0.88, "charge": -0.83, "hydrogen_bonds_accepted": 0, "angle_from_the_leaving_atom": 88}, {"atoms": "Ti6–O10", "group": "OH(O)", "length_ang": 2.116, "bond_order": 0.32, "charge": -0.43, "hydrogen_bonds_accepted": 0, "angle_from_the_leaving_atom": 86}, {"atoms": "Ti6–O11", "group": "O(O)", "length_ang": 1.917, "bond_order": 0.69, "charge": -0.49, "hydrogen_bonds_accepted": 0, "angle_from_the_leaving_atom": 87}]}, {"point": "saddle 3", "what": "Between the two ends of its descents, Ti6–O10 goes from 2.14 to 1.94 Å and H15 moves from O10 to O1.", "unstable_mode_per_cm": "683i", "that_mode_mostly_changes": ["O1–H15", "O10–H15"], "free_energy_at_25_C_kJ_per_mol": {"ωB97M-V": -72.4, "PBE0-D3(BJ)": -62.1, "r²SCAN-D4": -93.8, "LC-ωPBE-D3(BJ)": -59.8, "ωB97M-V in C-PCM": -93.3}, "energy_without_thermal_terms_by_ωB97M-V_kJ_per_mol": -154.1, "centre": "Ti6", "centre's_charge": 1.46, "centre's_neighbours": [{"atoms": "Ti6–N5", "group": "NH₂(Ti), which leaves", "length_ang": 2.171, "bond_order": 0.44, "charge": -0.95, "hydrogen_bonds_accepted": 0}, {"atoms": "Ti6–O7", "group": "OH", "length_ang": 1.862, "bond_order": 0.88, "charge": -0.83, "hydrogen_bonds_accepted": 0, "angle_from_the_leaving_atom": 89}, {"atoms": "Ti6–O8", "group": "OH", "length_ang": 2.003, "bond_order": 0.53, "charge": -0.84, "hydrogen_bonds_accepted": 2, "angle_from_the_leaving_atom": 78}, {"atoms": "Ti6–O9", "group": "OH", "length_ang": 1.875, "bond_order": 0.88, "charge": -0.83, "hydrogen_bonds_accepted": 0, "angle_from_the_leaving_atom": 167}, {"atoms": "Ti6–O10", "group": "OH(O)", "length_ang": 2.058, "bond_order": 0.4, "charge": -0.45, "hydrogen_bonds_accepted": 0, "angle_from_the_leaving_atom": 87}, {"atoms": "Ti6–O11", "group": "O(O)", "length_ang": 1.898, "bond_order": 0.74, "charge": -0.48, "hydrogen_bonds_accepted": 0, "angle_from_the_leaving_atom": 90}], "other_changing_bonds": [{"atoms": "O1–H15", "length_ang": 1.235, "bond_order": 0.39}, {"atoms": "O10–H15", "length_ang": 1.182, "bond_order": 0.44}]}, {"point": "intermediate 3", "what": "an intermediate with the bond whole, and a new group other than water on the metal", "molecules": "Ti₂H₁₀NO₉⁻ + 2 H₂O", "free_energy_at_25_C_kJ_per_mol": {"ωB97M-V": -94.6, "PBE0-D3(BJ)": -87.3, "r²SCAN-D4": -108.7, "LC-ωPBE-D3(BJ)": -85.7, "ωB97M-V in C-PCM": -114.3}, "energy_without_thermal_terms_by_ωB97M-V_kJ_per_mol": -196.3, "centre": "Ti6", "centre's_charge": 1.43, "centre's_neighbours": [{"atoms": "Ti6–N5", "group": "NH₂(Ti), which leaves", "length_ang": 2.161, "bond_order": 0.46, "charge": -0.94, "hydrogen_bonds_accepted": 0}, {"atoms": "Ti6–O7", "group": "OH", "length_ang": 1.933, "bond_order": 0.66, "charge": -0.85, "hydrogen_bonds_accepted": 1, "angle_from_the_leaving_atom": 81}, {"atoms": "Ti6–O8", "group": "OH₂", "length_ang": 2.194, "bond_order": 0.28, "charge": -0.73, "hydrogen_bonds_accepted": 0, "angle_from_the_leaving_atom": 142}, {"atoms": "Ti6–O9", "group": "OH", "length_ang": 1.855, "bond_order": 0.89, "charge": -0.86, "hydrogen_bonds_accepted": 0, "angle_from_the_leaving_atom": 85}, {"atoms": "Ti6–O10", "group": "O(O)", "length_ang": 1.875, "bond_order": 0.8, "charge": -0.47, "hydrogen_bonds_accepted": 0, "angle_from_the_leaving_atom": 87}, {"atoms": "Ti6–O11", "group": "O(O)", "length_ang": 1.878, "bond_order": 0.8, "charge": -0.48, "hydrogen_bonds_accepted": 0, "angle_from_the_leaving_atom": 133}]}, {"point": "saddle 4", "what": "Between the two ends of its descents, Ti6–N5 breaks.", "unstable_mode_per_cm": "85i", "that_mode_mostly_changes": ["N5–Ti6"], "free_energy_at_25_C_kJ_per_mol": {"ωB97M-V": -69.9, "PBE0-D3(BJ)": -63.7, "r²SCAN-D4": -88.3, "LC-ωPBE-D3(BJ)": -53.4, "ωB97M-V in C-PCM": -98.8}, "energy_without_thermal_terms_by_ωB97M-V_kJ_per_mol": -155.4, "centre": "Ti6", "centre's_charge": 1.45, "centre's_neighbours": [{"atoms": "Ti6–N5", "group": "NH₂(Ti), which leaves", "length_ang": 2.98, "bond_order": 0.09, "charge": -0.92, "hydrogen_bonds_accepted": 0}, {"atoms": "Ti6–O7", "group": "OH", "length_ang": 1.926, "bond_order": 0.66, "charge": -0.85, "hydrogen_bonds_accepted": 1, "angle_from_the_leaving_atom": 73}, {"atoms": "Ti6–O8", "group": "OH", "length_ang": 1.843, "bond_order": 0.92, "charge": -0.84, "hydrogen_bonds_accepted": 0, "angle_from_the_leaving_atom": 73}, {"atoms": "Ti6–O9", "group": "OH", "length_ang": 1.844, "bond_order": 0.94, "charge": -0.81, "hydrogen_bonds_accepted": 0, "angle_from_the_leaving_atom": 167}, {"atoms": "Ti6–O10", "group": "O(O)", "length_ang": 1.928, "bond_order": 0.63, "charge": -0.49, "hydrogen_bonds_accepted": 1, "angle_from_the_leaving_atom": 87}, {"atoms": "Ti6–O11", "group": "O(O)", "length_ang": 1.91, "bond_order": 0.68, "charge": -0.48, "hydrogen_bonds_accepted": 1, "angle_from_the_leaving_atom": 85}]}, {"point": "the products' complex", "molecules": "TiH₇NO₄ + TiH₃O₅⁻ + 2 H₂O", "free_energy_at_25_C_kJ_per_mol": {"ωB97M-V": -146.0, "PBE0-D3(BJ)": -143.7, "r²SCAN-D4": -169.4, "LC-ωPBE-D3(BJ)": -134.3, "ωB97M-V in C-PCM": -169.8}, "energy_without_thermal_terms_by_ωB97M-V_kJ_per_mol": -236.8, "centre": "Ti6", "centre's_charge": 1.46, "centre's_neighbours": [{"atoms": "Ti6–N5", "group": "NH₃(Ti), which leaves", "length_ang": 5.785, "bond_order": 0, "charge": -0.81, "hydrogen_bonds_accepted": 0}, {"atoms": "Ti6–O7", "group": "OH", "length_ang": 1.815, "bond_order": 1.0, "charge": -0.81, "hydrogen_bonds_accepted": 0}, {"atoms": "Ti6–O8", "group": "OH", "length_ang": 1.917, "bond_order": 0.7, "charge": -0.87, "hydrogen_bonds_accepted": 1}, {"atoms": "Ti6–O9", "group": "OH", "length_ang": 1.85, "bond_order": 0.91, "charge": -0.83, "hydrogen_bonds_accepted": 0}, {"atoms": "Ti6–O10", "group": "O(O)", "length_ang": 1.924, "bond_order": 0.63, "charge": -0.5, "hydrogen_bonds_accepted": 1}, {"atoms": "Ti6–O11", "group": "O(O)", "length_ang": 1.903, "bond_order": 0.68, "charge": -0.49, "hydrogen_bonds_accepted": 1}]}], "barrier": {"at_25_C_kJ_per_mol": {"ωB97M-V": 24.7, "PBE0-D3(BJ)": 23.6, "r²SCAN-D4": 20.4, "LC-ωPBE-D3(BJ)": 32.3, "ωB97M-V in C-PCM": 15.5}, "range_over_the_methods_kJ_per_mol": 16.8, "that_range_as_percent_of_ωB97M-V's_barrier": 68, "by_ωB97M-V_it_runs": "from intermediate 3 to saddle 4", "its_parts_by_ωB97M-V_kJ_per_mol": {"energy_in_a_vacuum": -0.1, "the_continuum": 41.0, "zero_point_energy": -13.9, "thermal_enthalpy": 1.8, "minus_T_times_entropy": -4.1}, "the_same_rise_by_the_structures'_B3LYP-D4_kJ_per_mol": 14.4}, "rates": [{"celsius": 25, "barrier_by_ωB97M-V_kJ_per_mol": 24.7, "log10_of_the_rate_per_second_with_1_mol_per_L_of_etchant": {"ωB97M-V": 8.5, "PBE0-D3(BJ)": 8.7, "r²SCAN-D4": 9.2, "LC-ωPBE-D3(BJ)": 7.1, "ωB97M-V in C-PCM": 10.1}}, {"celsius": 80, "barrier_by_ωB97M-V_kJ_per_mol": 24.0, "log10_of_the_rate_per_second_with_1_mol_per_L_of_etchant": {"ωB97M-V": 9.3, "PBE0-D3(BJ)": 9.5, "r²SCAN-D4": 9.9, "LC-ωPBE-D3(BJ)": 8.2, "ωB97M-V in C-PCM": 10.7}}], "another_path": {"mechanism": "binding first: the metal takes a new group, beside its waters or in place of one, and the bond breaks afterwards", "points": ["the reactants' complex", {"point": "saddle 5", "what": "Between the two ends of its descents, Ti6–O10 forms and H15 moves from O10 to O1.", "unstable_mode_per_cm": "655i", "that_mode_mostly_changes": ["O10–H15", "O1–H15"], "free_energy_at_25_C_kJ_per_mol": {"ωB97M-V": -43.3, "PBE0-D3(BJ)": -34.1, "r²SCAN-D4": -59.6, "LC-ωPBE-D3(BJ)": -30.7, "ωB97M-V in C-PCM": -69.8}, "energy_without_thermal_terms_by_ωB97M-V_kJ_per_mol": -119.3, "centre": "Ti6", "centre's_charge": 1.47, "centre's_neighbours": [{"atoms": "Ti6–N5", "group": "NH₂(Ti), which leaves", "length_ang": 2.265, "bond_order": 0.35, "charge": -0.95, "hydrogen_bonds_accepted": 0}, {"atoms": "Ti6–O7", "group": "OH", "length_ang": 1.855, "bond_order": 0.93, "charge": -0.81, "hydrogen_bonds_accepted": 0, "angle_from_the_leaving_atom": 90}, {"atoms": "Ti6–O8", "group": "OH", "length_ang": 1.857, "bond_order": 0.94, "charge": -0.81, "hydrogen_bonds_accepted": 0, "angle_from_the_leaving_atom": 171}, {"atoms": "Ti6–O9", "group": "OH", "length_ang": 1.948, "bond_order": 0.66, "charge": -0.84, "hydrogen_bonds_accepted": 1, "angle_from_the_leaving_atom": 80}, {"atoms": "Ti6–O10", "group": "O(O)", "length_ang": 2.25, "bond_order": 0.28, "charge": -0.45, "hydrogen_bonds_accepted": 2, "angle_from_the_leaving_atom": 88}, {"atoms": "Ti6–O12", "group": "OH", "length_ang": 1.936, "bond_order": 0.69, "charge": -0.85, "hydrogen_bonds_accepted": 1, "angle_from_the_leaving_atom": 86}], "other_changing_bonds": [{"atoms": "O1–H15", "length_ang": 1.169, "bond_order": 0.46}, {"atoms": "O10–H15", "length_ang": 1.246, "bond_order": 0.37}]}, "intermediate 2", "saddle 3", "intermediate 3", "saddle 4", "the products' complex"], "barrier_at_25_C_kJ_per_mol": {"ωB97M-V": 24.7, "PBE0-D3(BJ)": 23.6, "r²SCAN-D4": 20.4, "LC-ωPBE-D3(BJ)": 32.3, "ωB97M-V in C-PCM": 15.5}}, "net_reaction": {"about": "That bond's reaction with the neutral reagent, between separate molecules in the continuum with no explicit water, each at 1 mol/L but for water, which is pure. The form of [OH][Ti]([OH])([OH])[NH][Ti]([OH])([OH])[OH] that is used has NH₂(Ti)(Ti) and O(Ti) in place of the named form's NH(Ti)(Ti) and OH(Ti), since none was found that is clearly lower by ωB97M-V. The form of [NH2][Ti]([OH])([OH])[OH] that is used has NH₃(Ti) and O(Ti) in place of the named form's NH₂(Ti) and OH(Ti), since none was found that is clearly lower by ωB97M-V. Against eight measured equilibria, ωB97M-V's net reactions are 28 kJ/mol (109%) too favourable for the four in which HF replaces a borate's OH, and 6 (47%) off on average for the rest.", "smiles": "OO + [OH][Ti]([OH])([OH])[NH][Ti]([OH])([OH])[OH] >> O[O][Ti]([OH])([OH])[OH] + [NH2][Ti]([OH])([OH])[OH]", "free_energy_at_25_C_kJ_per_mol": {"ωB97M-V": -76.8, "PBE0-D3(BJ)": -71.7, "r²SCAN-D4": -86.7, "LC-ωPBE-D3(BJ)": -71.2, "CCSD(T)": -76.2, "ωB97M-V in C-PCM": -84.4}, "energy_without_thermal_terms_by_ωB97M-V_kJ_per_mol": -67.2}, "other_saddles_or_held_points": {"about": "These are the structures' own B3LYP-D4 energies, with no thermal terms, above the reactants' complex. None is on the paths above.", "list": [{"between": ["intermediate 1", "a side reaction's product"], "is_a_saddle": true, "energy_kJ_per_mol": 29.7, "changing_bonds_ang": ["Ti–O 2.93"]}, {"between": ["the products' complex", "intermediate 2"], "is_a_saddle": true, "energy_kJ_per_mol": 40.5, "changing_bonds_ang": ["N–Ti 3.04"]}]}, "starts_in_the_search": 10580, "series": ["M(OH)₃–NHM(OH)₃, in which what changes is the element M", "Ti(OH)₂–NHTi(OH)₃, with OH or OOH on the centre, in which what changes is the number of OOH groups on the centre", "Ti(OH)₃–NHTi(OH)₃ with each etchant"], "structures_ang": {"the separate cluster": ["O -1.784 1.946 2.010", "Ti -0.697 1.406 0.672", "O -1.638 1.159 -0.832", "O 0.791 2.394 0.496", "N 0.000 -0.473 1.007", "Ti 0.756 -1.476 -0.692", "O 0.204 -3.247 -0.620", "O 2.405 -1.331 -0.642", "O 0.018 -0.562 -2.168", "H -1.512 2.512 2.752", "H -1.165 0.615 -1.519", "H 1.281 2.616 -0.314", "H 0.718 -0.446 1.741", "H 0.811 -3.989 -0.480", "H -0.771 -1.042 1.382", "H 0.583 -0.082 -2.792"], "the reactants' complex": ["O 0.974 -0.166 2.048", "Ti -0.932 -0.302 1.697", "O -1.664 -0.288 3.186", "O -2.622 -0.217 0.336", "N -0.811 1.680 0.925", "Ti -0.020 1.839 -1.062", "O 0.222 3.427 -1.483", "O 1.752 1.460 0.143", "O -1.838 1.347 -1.549", "O 1.059 -1.846 -1.767", "O -0.315 -2.263 -1.617", "O 2.531 -1.988 0.636", "O 0.801 0.689 -2.368", "O -0.820 -2.092 0.951", "H 1.264 0.084 2.937", "H -2.075 1.275 -2.485", "H -2.899 -1.094 0.030", "H -0.246 2.232 1.576", "H -0.312 -2.744 1.455", "H 1.572 0.835 0.913", "H 1.499 1.028 -2.946", "H 2.024 -1.982 -0.204", "H -1.733 2.125 0.921", "H 2.018 -1.376 1.211", "H 2.484 1.067 -0.359", "H 0.975 -0.869 -2.009", "H -0.473 -2.191 -0.622", "H -2.416 0.334 -0.494"], "saddle 1": ["O -2.219 0.586 -0.325", "Ti -0.686 1.647 0.287", "O -1.304 3.170 -0.638", "O 1.144 2.108 0.556", "N -0.134 -0.379 1.009", "Ti 1.132 -1.694 0.115", "O 2.444 -1.801 1.139", "O 2.768 0.764 2.362", "O 1.698 -1.015 -1.560", "O -1.522 -1.561 -1.647", "O -2.155 -2.671 -0.972", "O 0.248 -3.349 -0.023", "O 0.142 1.117 -1.782", "O -1.235 2.162 1.965", "H -1.834 -0.756 -1.119", "H -1.287 3.200 -1.606", "H 2.728 -0.147 2.000", "H -1.035 -0.845 1.152", "H -2.851 1.103 -0.847", "H 2.178 1.275 1.759", "H 2.630 -0.795 -1.704", "H 0.230 -0.183 1.946", "H 1.746 2.118 -0.202", "H 0.463 -4.119 0.524", "H -0.575 0.873 -2.386", "H 0.760 0.332 -1.781", "H -2.113 1.947 2.315", "H -1.362 -3.089 -0.536"], "intermediate 1": ["O -2.278 0.360 -0.955", "Ti -0.593 1.346 -1.133", "O -0.724 2.202 0.576", "O -0.824 2.479 -2.324", "N 0.150 -0.510 -1.939", "Ti 0.656 -1.936 -0.456", "O 0.087 -2.141 1.399", "O 1.100 -3.378 -1.143", "O 1.571 1.498 -0.874", "O -1.587 -2.040 -0.661", "O -2.270 -2.587 0.482", "O 2.263 -0.958 -0.116", "O 1.555 3.540 0.970", "O -0.588 0.227 2.567", "H -1.968 -1.072 -0.759", "H -2.946 0.478 -1.646", "H -0.710 1.543 1.310", "H 0.993 -0.344 -2.496", "H -0.338 -0.641 2.158", "H 0.574 -2.743 1.982", "H 1.960 0.638 -0.544", "H -0.544 -0.875 -2.597", "H 1.901 3.327 1.849", "H 3.100 -1.286 -0.476", "H 1.802 2.196 -0.216", "H 0.638 3.145 0.947", "H -1.463 0.074 2.954", "H -1.517 -2.542 1.140"], "saddle 2": ["O -1.513 0.337 0.807", "Ti -0.728 1.728 -0.523", "O -0.831 3.085 0.761", "O -2.424 1.875 -1.270", "N -0.161 -0.119 -1.540", "Ti 0.859 -1.731 -0.624", "O 1.039 -2.953 -1.739", "O 1.108 -2.369 1.211", "O 1.248 1.385 0.484", "O -1.210 -1.915 0.020", "O -1.425 -2.817 1.126", "O 2.470 -0.684 -0.667", "O 0.185 2.672 -1.842", "O 0.486 -0.101 2.671", "H -1.448 -0.859 0.431", "H -2.393 0.563 1.143", "H -0.165 3.173 1.459", "H 0.425 0.143 -2.337", "H -0.360 0.048 2.190", "H 1.816 -3.003 1.394", "H 1.828 0.740 -0.005", "H -1.035 -0.452 -1.960", "H 0.341 2.362 -2.746", "H 2.988 -0.639 -1.483", "H 1.113 0.957 1.365", "H -2.528 2.403 -2.076", "H 0.805 -0.952 2.286", "H -0.487 -2.876 1.465"], "intermediate 2": ["O -0.002 -0.805 -2.121", "Ti -0.273 1.122 -1.704", "O -0.848 2.227 -0.249", "O -2.340 0.502 -1.885", "N 1.601 0.930 -0.786", "Ti 1.861 -0.300 1.036", "O 0.413 0.768 1.692", "O 1.866 -1.235 2.670", "O 3.562 0.439 1.224", "O 0.746 -1.782 0.018", "O 2.201 -1.789 -0.122", "O -0.039 2.062 -3.054", "O -1.736 -0.734 2.237", "O -2.807 -1.429 -0.153", "H 0.394 -1.434 -0.928", "H -0.689 3.182 -0.293", "H -2.557 -0.229 -1.224", "H 2.288 0.596 -1.467", "H -0.026 1.388 1.064", "H 1.207 -1.060 3.357", "H 4.010 0.904 0.502", "H 1.906 1.876 -0.539", "H -0.914 -0.189 2.070", "H -0.688 -1.286 -2.605", "H -1.426 -1.516 2.717", "H -2.982 1.211 -1.725", "H -2.334 -2.219 -0.455", "H -2.394 -1.200 0.724"], "saddle 3": ["O -1.261 -1.724 1.743", "Ti -1.768 -0.769 0.386", "O -3.414 0.040 0.910", "O -2.484 -2.091 -0.751", "N 0.168 -0.859 -0.533", "Ti 2.085 -0.763 0.481", "O 2.914 -1.379 -1.069", "O 1.536 1.163 0.471", "O 3.660 -0.247 1.358", "O 1.101 -1.440 2.157", "O 1.749 -2.438 1.307", "O -2.033 0.839 -1.580", "O 0.253 2.371 -1.601", "O -0.921 1.098 1.217", "H -0.057 -1.606 1.992", "H -3.603 0.976 0.750", "H -2.976 -1.799 -1.534", "H 0.162 -1.778 -0.983", "H 2.485 -1.975 -1.701", "H 2.123 1.774 0.939", "H 3.852 0.594 1.796", "H 0.221 -0.196 -1.309", "H -1.251 1.445 -1.626", "H -2.795 1.417 -1.426", "H 0.808 1.953 -0.889", "H 0.768 2.275 -2.416", "H -1.377 1.903 0.933", "H 0.056 1.217 0.977"], "intermediate 3": ["O 2.580 -0.222 1.014", "Ti 1.446 1.175 0.348", "O 1.534 0.479 -1.494", "O 2.296 2.585 0.599", "N 0.109 0.758 1.942", "Ti -1.114 -0.992 1.610", "O -2.080 0.252 0.489", "O -1.682 -2.442 0.063", "O 0.497 -1.905 1.498", "O -1.688 -0.820 3.387", "O -2.304 -1.951 2.702", "O -0.206 -1.577 -1.990", "O -0.414 2.028 -0.386", "O 0.010 1.933 -3.124", "H 3.245 -0.007 1.684", "H 2.411 0.187 -1.785", "H -1.156 -2.183 -0.750", "H -0.503 1.552 2.149", "H -2.732 -0.107 -0.130", "H 0.434 -0.847 -1.774", "H 1.347 -1.409 1.411", "H 0.659 0.607 2.792", "H -2.614 -2.443 -0.204", "H 0.329 -2.266 -2.411", "H -0.432 2.138 -1.364", "H -1.159 1.391 -0.146", "H 0.488 2.708 -3.457", "H 0.700 1.374 -2.671"], "saddle 4": ["O -1.921 -0.704 1.567", "Ti -2.005 0.667 0.369", "O -3.420 1.862 0.621", "O -2.735 -0.291 -1.079", "N -0.329 0.984 -0.523", "Ti 1.929 -0.390 0.851", "O 1.474 1.159 1.902", "O 2.513 0.021 -0.848", "O 3.508 -0.878 1.670", "O 0.597 -1.497 1.696", "O 1.006 -1.992 0.377", "O -0.970 2.016 1.796", "O 1.061 -0.767 -3.095", "O -0.793 -2.203 -1.673", "H -0.995 -1.075 1.663", "H -3.262 2.742 0.995", "H -2.971 0.188 -1.890", "H -0.171 0.639 -1.468", "H 2.189 1.777 2.118", "H 1.532 -1.356 -3.704", "H 4.248 -1.206 1.135", "H 0.244 1.812 -0.366", "H -1.374 2.040 2.677", "H -0.006 1.733 1.923", "H 2.046 -0.239 -1.676", "H 0.367 -1.334 -2.669", "H -0.233 -2.139 -0.861", "H -1.529 -1.569 -1.509"], "the products' complex": ["O -0.232 0.638 2.975", "Ti 1.663 -1.036 -0.101", "O -0.043 -1.607 -0.598", "O 1.613 0.500 0.946", "N 1.075 -2.166 1.824", "Ti -1.077 1.804 -1.792", "O 0.036 2.269 -0.436", "O -2.680 1.341 -0.849", "O -1.538 3.347 -2.702", "O 0.064 0.914 -3.060", "O -1.050 0.076 -2.587", "O -1.922 -0.428 1.128", "O 3.145 -2.162 -0.046", "O 2.080 -0.266 -1.707", "H 1.771 -2.087 2.570", "H -0.406 -1.122 -1.378", "H 1.064 0.535 1.769", "H 0.956 -3.165 1.638", "H -2.243 0.262 0.497", "H -3.312 0.752 -1.288", "H -1.941 3.340 -3.584", "H 0.635 1.650 0.058", "H -0.458 1.566 3.133", "H 0.190 -1.835 2.215", "H -1.273 -0.932 0.584", "H 3.398 -2.713 0.709", "H 1.407 0.217 -2.257", "H -0.922 0.306 2.340"], "saddle 5": ["O -1.972 0.844 -0.650", "Ti -1.092 2.052 0.255", "O -1.482 3.851 -0.157", "O 0.366 2.364 -1.398", "N 0.629 1.181 0.964", "Ti 1.303 -0.892 0.344", "O 2.971 -0.562 1.084", "O 1.680 -2.552 -0.397", "O 1.478 0.056 -1.349", "O -0.787 -1.243 -0.410", "O -1.607 -1.984 0.523", "O 0.461 -1.501 1.977", "O -0.336 -3.021 -2.383", "O -1.924 2.009 1.928", "H -1.425 -0.185 -0.573", "H -2.291 4.218 0.230", "H -0.059 2.597 -2.238", "H 0.609 1.177 1.986", "H 3.097 -0.481 2.041", "H 1.112 -2.922 -1.103", "H 1.656 -0.489 -2.129", "H 1.445 1.746 0.713", "H 0.833 1.474 -1.537", "H 0.346 -0.915 2.738", "H -0.923 -3.780 -2.247", "H -0.641 -2.340 -1.730", "H -2.436 1.230 2.192", "H -1.012 -1.931 1.325"]}, "run_times": ["search by a learned potential (OrbMol-v2) plus a model of solvation (28 atoms): 956 s on 32 vCPUs (AMD EPYC).", "convergence of saddles, with the descents to their ends, by B3LYP-D4 in C-PCM water, in PySCF, 13 runs (28 atoms): 446 to 2,367 s each on 16 vCPUs (AMD EPYC, Intel Xeon).", "relaxation of the lowest candidates by B3LYP-D4 in C-PCM water, in PySCF, 15 runs (28 atoms): 172 to 1,414 s each on 16 vCPUs (AMD EPYC, Intel Xeon).", "search by a learned potential (OrbMol-v2) plus a model of solvation, 9 runs (10 to 28 atoms): 38 to 2,961 s each on 16 vCPUs (AMD EPYC, Intel Xeon).", "vibrations by B3LYP-D4 in C-PCM water, in PySCF, 12 runs (28 atoms): 722 to 1,857 s each on 32 vCPUs (AMD EPYC, Intel Xeon).", "def2-TZVPD single points in PySCF, in four functionals in SMD water, and in ωB97M-V also in C-PCM and a vacuum, 24 runs (28 atoms): 797 to 1,755 s each on 8 vCPUs (AMD EPYC, Intel Xeon).", "relaxation of the lowest candidates by B3LYP-D4 in C-PCM water, in PySCF, 2 runs (16 atoms): 279 to 288 s each on 8 vCPUs (AMD EPYC).", "vibrations by B3LYP-D4 in C-PCM water, in PySCF, 2 runs (16 atoms): 328 to 346 s each on 16 vCPUs (AMD EPYC).", "def2-TZVPD single points in PySCF, in four functionals in SMD water, and in ωB97M-V also in C-PCM and a vacuum, 7 runs (4 to 16 atoms): 22 to 604 s each on 4 vCPUs (AMD EPYC, Intel Xeon).", "relaxation of the lowest candidates by B3LYP-D4 in C-PCM water, in PySCF, 5 runs (4 to 12 atoms): 19 to 139 s each on 4 vCPUs (AMD EPYC).", "vibrations by B3LYP-D4 in C-PCM water, in PySCF, 5 runs (4 to 12 atoms): 13 to 189 s each on 4 vCPUs (AMD EPYC, Intel Xeon).", "search by a learned potential (OrbMol-v2) plus a model of solvation, with no result as it stopped with an error: 42 s on 16 vCPUs (Intel Xeon).", "search by a learned potential (OrbMol-v2) plus a model of solvation, 3 runs (4 to 10 atoms): 60 to 238 s each on 4 vCPUs (AMD EPYC)."]}